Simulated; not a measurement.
{"material": "amorphous As₂₉Se₇₁", "nominal_atomic_percent": {"As": 29.0, "Se": 71.0}, "how_its_cells_were_made": "A learned potential (a NEP) cooled 6 melts of about 100 atoms (starting temperature 1200 K) at 0.7 K/ps, under 0.3 GPa, and another, PET-MAD, annealed them. VASP, in r²SCAN+rVV10 without spin, then relaxed each glass's atoms and volume at 0 K. The melts were cooled under a load, which was chosen to bring six trial glasses near their measured densities. So fast a quench leaves more disorder than a real glass has, and the composition may really crystallise or unmix.", "cell": "Number 6 of 6. One cell's values scatter about the glass's.", "atoms_in_the_cell": {"As": 30, "Se": 73}, "structure": {"method": "A learned potential's quench, last relaxed in r²SCAN+rVV10 by our DFT code.", "cubic_cell_side_angstrom": 14.481, "positions_angstrom": {"As": [[1.58, 8.82, 12.54], [10.99, 5.93, 10.76], [11.3, 10.56, 7.79], [12.69, 7.14, 2.14], [3.82, 8.0, 0.13], [13.99, 0.99, 10.38], [14.23, 5.18, 13.81], [9.96, 3.02, 7.86], [13.95, 11.53, 0.15], [11.23, 4.53, 3.69], [4.65, 10.79, 4.66], [8.2, 3.14, 4.5], [5.08, 0.9, 0.91], [5.46, 2.39, 8.17], [13.31, 11.96, 12.26], [10.5, 2.52, 1.03], [7.98, 5.0, 12.27], [8.05, 12.08, 4.3], [2.82, 4.37, 5.79], [10.89, 12.28, 12.54], [10.95, 6.94, 7.35], [1.34, 3.79, 11.01], [13.65, 0.42, 1.68], [8.51, 9.79, 7.07], [5.95, 0.55, 10.89], [13.23, 8.73, 5.41], [1.46, 13.8, 7.71], [10.3, 9.09, 12.7], [9.0, 9.96, 1.58], [1.54, 13.84, 4.35]], "Se": [[7.91, 8.98, 13.14], [14.29, 5.71, 11.45], [14.18, 7.4, 0.24], [3.62, 9.36, 3.06], [13.74, 13.47, 3.63], [5.07, 13.15, 14.39], [6.86, 2.25, 14.47], [7.38, 6.17, 0.89], [11.98, 3.48, 6.58], [6.28, 8.88, 6.97], [2.93, 4.57, 8.21], [6.05, 3.73, 11.53], [3.76, 13.17, 12.42], [7.27, 11.23, 13.12], [1.69, 10.7, 14.07], [13.89, 9.03, 3.12], [11.26, 0.06, 13.36], [0.86, 9.86, 10.5], [1.54, 6.33, 5.15], [3.05, 10.38, 8.39], [7.46, 6.46, 3.32], [3.17, 7.78, 5.97], [8.35, 1.59, 1.74], [11.05, 7.75, 5.06], [11.13, 9.67, 0.43], [4.89, 12.91, 3.48], [4.75, 5.65, 11.04], [11.46, 3.76, 11.75], [10.72, 6.76, 13.02], [6.25, 8.6, 9.36], [8.25, 4.23, 6.75], [8.24, 12.06, 0.72], [13.55, 5.15, 3.22], [5.16, 5.95, 0.37], [12.3, 12.41, 8.96], [2.19, 4.98, 13.75], [11.33, 2.13, 3.29], [12.81, 5.43, 7.63], [10.45, 13.03, 10.25], [6.9, 9.95, 4.2], [4.0, 8.82, 12.34], [0.94, 2.88, 5.46], [8.38, 9.78, 9.49], [13.18, 9.68, 11.52], [8.35, 12.21, 6.67], [2.13, 8.29, 8.11], [0.59, 13.68, 0.18], [5.82, 3.17, 4.08], [0.33, 2.82, 9.01], [12.57, 11.06, 5.83], [2.46, 3.33, 0.92], [11.48, 13.86, 1.13], [4.95, 6.0, 8.76], [10.11, 11.08, 3.45], [1.15, 11.44, 7.31], [3.85, 13.6, 7.32], [8.71, 5.67, 10.09], [5.54, 5.56, 4.15], [9.31, 2.96, 12.45], [10.37, 4.9, 1.41], [12.37, 8.5, 8.55], [3.23, 1.56, 14.03], [7.21, 0.86, 8.87], [1.24, 13.77, 10.11], [5.05, 9.74, 1.18], [0.34, 2.05, 12.39], [8.03, 0.94, 5.51], [4.0, 1.62, 9.93], [10.12, 0.96, 6.52], [5.29, 12.7, 10.71], [2.79, 13.1, 2.4], [1.86, 1.65, 3.67], [4.45, 1.13, 6.31]]}}, "density": {"method": "The volume that VASP's r²SCAN+rVV10 gave after the learned potential's quench.", "known_error": "It was about 4% under the measured density in 32 chalcogenide glasses and films.", "g_per_cm3": 4.38}, "thermal_conductivity": {"method": "Calculated by the harmonic theory of Allen and Feldman, in r²SCAN+rVV10 without spin, by our plane-wave PAW DFT code. That relaxed the cell's atoms again at its volume, to 0.003 eV/Å, and found its force constants by perturbation theory, at 300 eV and Γ. They were interpolated to 4×4×4 wavevectors, with the long-ranged forces of the Born charges. A mode's diffusivity sums its couplings to the others by the heat flux, and we gave that sum's delta function a Gaussian's standard deviation of 0.35 meV, which is four spacings of the lower half of the modes. The modes have Bose–Einstein statistics, and the structure is frozen at every temperature. Anharmonicity, the long free paths of sound waves, any electrons' heat and a film's interfaces are left out.", "known_error": "It usually reads low, and it failed its check on changes. For about 35 chalcogenide glasses and films at room temperature, it gave a median of about 0.75 of the measured value, and 0.6 to 1.15 for eight in ten. Most bulk selenides read about 0.7, as did Ge₂Sb₂Te₅, the best-measured film, while one laboratory's films and two Te-rich glasses mostly read high. It followed the changes among bulk Ge–Ga–Se glasses, but among like tellurides it did worse than assuming none. Other temperatures are unchecked, and many such glasses soften or crystallise below 600 K.", "at_300_k_w_per_m_k": 0.151, "along_x_y_and_z_at_300_k_w_per_m_k": [0.136, 0.152, 0.166], "by_temperature_w_per_m_k": {"100 K": 0.136, "150 K": 0.145, "200 K": 0.148, "250 K": 0.15, "300 K": 0.151, "400 K": 0.152, "500 K": 0.153, "600 K": 0.153}}, "dielectric_response": {"method": "Perturbation theory in r²SCAN+rVV10 by our DFT code, on one shifted k-point, with the ions' part from the harmonic modes at Γ. One soft mode can dominate that part in a cell.", "known_error": "These weren't checked against measurements, and defect levels in a quenched cell's gap can inflate them. In 99 chalcogenide cells the electronic constant was a median 6% above that of a method in VASP, and the static one 9%.", "electronic_dielectric_constant": 8.15, "static_dielectric_constant": 12.0, "mean_born_charges_e": {"As": 1.67, "Se": -0.68}}, "run_times": ["r²SCAN+rVV10 relaxation, perturbation theory with a field and Allen–Feldman sums in our DFT code (103 atoms): 1,392 s on 16 vCPUs (AMD EPYC)."]}